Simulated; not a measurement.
{"property": "the formation energy and dipole of a step, from a vicinal face", "crystal": "RuAl, in the B2 structure", "terrace": "(110)", "step": "the step along [1-10]", "vicinal_face": "(4 4 -1)", "PBEsol_sizes_ang": {"terraces' width": 11.91, "step's period": 4.21, "step's height": 2.11}, "series": ["The step along [1-10] on RuAl(110), by the terraces' width", "The step along [1-10] between (110) terraces, on the (4 4 -1) faces of B2 crystals, by the crystal"], "method": "Plane-wave PAW DFT in VASP 6.6.1, in r²SCAN+rVV10, PBEsol, RPBE and LDA, with the datasets Al and Ru (made for PBE), a cutoff of 400 eV and 0.3 eV of first-order Methfessel–Paxton smearing, from which the energies are extrapolated to none. In rVV10, b is 11.95. PBEsol relaxed the atoms, keeping their symmetry, until no force passed 0.010 eV/Å, with rough real-space projectors and 16 k-points in the whole zone. Each method's energy is a single point on that structure, stretched to the method's own bulk lattice, on 85 k-points in PBEsol and as dense a mesh in the others. Each slab's energy includes a small correction for the truncation of its Ewald sum. The runs have no spin. There is no spin–orbit, zero-point or thermal term. No reconstruction was tried, though some real faces and edges have one.", "definitions": "A vicinal face is a regular staircase of terraces and steps, each one layer high. The step's energy is the face's energy less that of its terraces, for each period or length of step, so it includes the steps' interaction at this spacing. The terraces' part is read from a straight line through the energies of relaxed flat slabs of 4 to 12 layers, whose single points have 874 k-points, at as many Ru atoms for the area projected on the terrace. That fit, and the mean that gives the terrace's work function, weight the thicker slabs more. The edge can end at different rows of atoms, and 2 such endings are given, from the lowest in PBEsol up. No edge with partly filled rows or swapped atoms was tried. An edge with more or less Al has an energy that depends on the chemical potentials. It's given midway between the limits that the pure elements set at 0 K, and at each limit, though other compounds may narrow that range. The dipole is the fall in the work function from the flat terrace's, times the face's area for each period of step and the vacuum's permittivity, and is positive with its positive end outward. Each slab was cut from the bulk crystal with a centre of inversion, so that its two faces are alike, and no atom is held. Lengths are in Å, and atoms are listed from the outermost in. Neighbours are those within 3.09 Å as cut. An atom's move and the mean change in its distances to them are from the slab as cut. Its d centre is the mean energy of its filled d states, relative to the Fermi level.", "known_errors": "This method missed our check against 13 measured step energies, some of which are free energies at high temperature. r²SCAN+rVV10's median error was 17% (PBEsol 11%, LDA 14%, RPBE 41%), within our mark of 20%, but only 61% of clearly different pairs came in the right order, where we asked for 80%. Its eight values on Cu, Ag, Pt and Pb were all within 20%, and two on TiN(100) within 31%. On Nb(110) it was five times the measured value, whose surface probably held oxygen. Its dipoles were 28% under the measured one on Cu(111), and 76% under on Pt(111). In PBEsol tests, steps' energies on Cu(111), Cu(100), Ru(0001), Mo(110) and Ir(111) stayed within ±1.5% in slabs 16 to 24 Å thick. Al's were up to 17% higher at 18 Å than at 24 Å with a denser k-mesh and wider smearing, and their dipoles were up to 3.5 times as large, or of the other sign. From 24 to 36 Å, four of Al's then stayed within ±3%, though their dipoles still moved by 10 to 28%. One on Ir(110) varied by ±9% from 18 to 30 Å, one on Pb(100) by ±10% from 18 to 24 Å, and one on Pb(111) by ±13% from 18 to 36 Å. On wide terraces of Cu and Ag, a k-mesh 1.7 times as dense each way moved them by 1 to 3%. Relaxing in each method moved those on Cu, Ru, Mo and TiN(100) by at most 0.5%. None of 13 steps found a lower structure when shaken in a cell twice as long.", "endings": [{"ending": "the first, in which the atom with fewest neighbours is Al, with 7, and each period has 0.5 more Al atoms than the crystal and its terraces would have", "step_energy_meV_per_period": {"r²SCAN+rVV10": 213, "PBEsol": 160, "RPBE": 172, "LDA": 119}, "step_energy_meV_per_ang": {"r²SCAN+rVV10": 50.6, "PBEsol": 38.0, "RPBE": 40.4, "LDA": 28.5}, "agreement": "The methods agree on its sign, and their range is 56% of their mean.", "step_energy_at_the_Ru-rich_limit_meV_per_period": {"r²SCAN+rVV10": 564, "PBEsol": 467, "RPBE": 487, "LDA": 434}, "step_energy_at_the_Al-rich_limit_meV_per_period": {"r²SCAN+rVV10": -137, "PBEsol": -147, "RPBE": -142, "LDA": -195}, "changes_in_PBEsol's_energy_per_period_in_numerical_checks": {"a slab about 13 Å thick in place of 18": "+47 meV (30%)", "a k-mesh about 1.25 times as coarse each way": "+0 meV (0%)", "the two flat slabs of the nearest thicknesses in place of the line through all": "-4 meV (3%)"}, "trial_with_spin": "In r²SCAN+rVV10, on the relaxation's k-mesh and begun with 1 μB on each transition-metal atom, the thinner slab kept no moment over 0.05 μB.", "vicinal_face's_surface_energy_J_per_m2": {"r²SCAN+rVV10": 2.736, "PBEsol": 2.541, "RPBE": 2.086, "LDA": 2.63}, "vicinal_face's_work_function_eV": {"r²SCAN+rVV10": 4.77, "PBEsol": 4.73, "RPBE": 4.52, "LDA": 4.9}, "step_dipole_debye_per_period": {"r²SCAN+rVV10": 0.085, "PBEsol": 0.099, "RPBE": 0.073, "LDA": 0.113}, "change_in_PBEsol's_dipole_on_the_thinner_slab": "+0.000 debye (0%)", "in_PBEsol": {"missing_neighbours_per_period_beyond_the_terraces'": 4.0, "fall_in_the_step's_energy_by_relaxation_meV_per_period": 91, "slab": {"face": "(4 4 -1)", "atoms": {"Al": 35, "Ru": 34}, "thickness_in_the_terrace's_layers": 8.5, "cell_ang": [[4.211, 0.0, 0.0], [2.105, 12.095, 0.0], [0.0, 0.0, 29.6]], "upper_face's_atoms_that_lack_neighbours": ["Al at 2.11 1.37 23.46; 7 neighbours; moved by +0.00 -0.09 -0.16; bonds -2.6%", "Ru at 0.00 -0.06 23.29; 9 neighbours; moved by +0.00 -0.06 -0.06; bonds -0.7%; d centre -1.80 eV", "Al at 4.21 10.60 23.04; 10 neighbours; moved by +0.00 -0.03 -0.06; bonds -0.7%", "Ru at 2.11 9.15 22.79; 10 neighbours; moved by +0.00 -0.02 -0.04; bonds -0.5%; d centre -1.85 eV", "Al at 4.21 7.70 22.55; 10 neighbours; moved by +0.00 +0.00 -0.03; bonds -0.5%", "Ru at 2.11 6.24 22.29; 10 neighbours; moved by +0.00 +0.01 -0.03; bonds -0.6%; d centre -1.86 eV", "Al at 4.21 4.80 22.08; 10 neighbours; moved by +0.00 +0.04 +0.02; bonds +0.0%", "Ru at 2.11 3.33 21.85; 11 neighbours; moved by +0.00 +0.03 +0.05; bonds +0.3%; d centre -1.92 eV", "Al at 4.21 1.83 21.56; 13 neighbours; moved by +0.00 +0.00 +0.02; bonds -0.2%"]}}}, {"ending": "the second, in which the atom with fewest neighbours is Ru, with 7, and each period has 0.5 fewer Al atoms than the crystal and its terraces would have", "step_energy_meV_per_period": {"r²SCAN+rVV10": 1660, "PBEsol": 1620, "RPBE": 1413, "LDA": 1670}, "step_energy_meV_per_ang": {"r²SCAN+rVV10": 393.8, "PBEsol": 384.7, "RPBE": 330.8, "LDA": 398.8}, "agreement": "The methods agree on its sign, and their range is 16% of their mean.", "step_energy_at_the_Ru-rich_limit_meV_per_period": {"r²SCAN+rVV10": 1310, "PBEsol": 1313, "RPBE": 1098, "LDA": 1356}, "step_energy_at_the_Al-rich_limit_meV_per_period": {"r²SCAN+rVV10": 2010, "PBEsol": 1927, "RPBE": 1728, "LDA": 1984}, "changes_in_PBEsol's_energy_per_period_in_numerical_checks": {"a slab about 13 Å thick in place of 18": "+40 meV (2%)", "a k-mesh about 1.25 times as coarse each way": "-1 meV (0%)", "the two flat slabs of the nearest thicknesses in place of the line through all": "-8 meV (1%)"}, "trial_with_spin": "In r²SCAN+rVV10, on the relaxation's k-mesh and begun with 1 μB on each transition-metal atom, the thinner slab kept up to 1.47 μB on an atom, and changed in energy by -164 meV for each period of step, with its terrace and all that lies beneath.", "vicinal_face's_surface_energy_J_per_m2": {"r²SCAN+rVV10": 3.19, "PBEsol": 3.0, "RPBE": 2.465, "LDA": 3.123}, "vicinal_face's_work_function_eV": {"r²SCAN+rVV10": 4.84, "PBEsol": 4.81, "RPBE": 4.58, "LDA": 5.0}, "step_dipole_debye_per_period": {"r²SCAN+rVV10": -0.011, "PBEsol": -0.007, "RPBE": -0.003, "LDA": -0.016}, "change_in_PBEsol's_dipole_on_the_thinner_slab": "+0.005 debye", "in_PBEsol": {"missing_neighbours_per_period_beyond_the_terraces'": 4.0, "fall_in_the_step's_energy_by_relaxation_meV_per_period": 305, "slab": {"face": "(4 4 -1)", "atoms": {"Ru": 35, "Al": 34}, "thickness_in_the_terrace's_layers": 8.7, "cell_ang": [[4.211, 0.0, 0.0], [2.105, 12.095, 0.0], [0.0, 0.0, 29.6]], "upper_face's_atoms_that_lack_neighbours": ["Al at 2.11 -0.18 23.37; 9 neighbours; moved by +0.00 -0.18 +0.02; bonds -0.4%", "Ru at 4.21 1.30 23.27; 7 neighbours; moved by +0.00 -0.17 -0.34; bonds -5.6%; d centre -2.04 eV", "Ru at 2.11 10.61 23.02; 10 neighbours; moved by +0.00 -0.02 -0.07; bonds -1.5%; d centre -2.03 eV", "Al at 4.21 9.13 22.82; 10 neighbours; moved by +0.00 -0.03 -0.02; bonds -0.6%", "Ru at 2.11 7.71 22.54; 10 neighbours; moved by +0.00 +0.02 -0.03; bonds -0.7%; d centre -1.87 eV", "Al at 4.21 6.26 22.29; 10 neighbours; moved by +0.00 +0.03 -0.02; bonds -0.7%", "Ru at 2.11 4.82 22.05; 10 neighbours; moved by +0.00 +0.05 +0.00; bonds -0.5%; d centre -1.83 eV", "Ru at 2.11 1.83 21.82; 13 neighbours; moved by +0.00 +0.00 +0.28; bonds +1.4%; d centre -2.41 eV", "Al at 4.21 3.40 21.79; 11 neighbours; moved by +0.00 +0.11 -0.01; bonds +0.1%"]}}}], "terrace's_surface_energy_J_per_m2": {"r²SCAN+rVV10": 2.71, "PBEsol": 2.529, "RPBE": 2.064, "LDA": 2.632}, "terrace's_work_function_eV": {"r²SCAN+rVV10": 4.83, "PBEsol": 4.8, "RPBE": 4.58, "LDA": 4.99}, "crystal's_formation_energy_eV_per_formula_unit": {"r²SCAN+rVV10": -1.4, "PBEsol": -1.23, "RPBE": -1.26, "LDA": -1.26}, "bulk_lattices_ang": {"r²SCAN+rVV10": {"a": 2.981}, "PBEsol": {"a": 2.978}, "RPBE": {"a": 3.02}, "LDA": {"a": 2.961}}, "doubts": ["Some of these results are doubtful; see the notes after them."], "notes_on_the_results": {"doubts": ["Of the first ending: A numerical check moves PBEsol's 160 meV by 47 meV, so the values may be off by about as much.", "Of the second ending: In r²SCAN+rVV10, spin lowers the thinner slab by 164 meV for each period of step, so that method's values, which are without spin, aren't of its lowest state. The other methods weren't tried with spin. The thinner slab moves PBEsol's dipole of -0.007 debye by 0.005, so the dipoles are only rough."]}, "run_times": ["r²SCAN+rVV10 fit of a bulk lattice, in VASP, 3 runs (1 to 2 atoms): 104 to 517 s each on 16 vCPUs (AMD EPYC).", "PBEsol fit of a bulk lattice, in VASP, 3 runs (1 to 2 atoms): 15 to 189 s each on 16 vCPUs (AMD EPYC).", "RPBE fit of a bulk lattice, in VASP, 3 runs (1 to 2 atoms): 18 to 158 s each on 16 vCPUs (AMD EPYC, Intel Xeon).", "LDA fit of a bulk lattice, in VASP, 3 runs (1 to 2 atoms): 18 to 156 s each on 16 vCPUs (AMD EPYC).", "PBEsol relaxation of a slab, in VASP, 4 runs (49 to 69 atoms): 502 to 964 s each on 32 vCPUs (AMD EPYC).", "r²SCAN+rVV10 single point of a slab, in VASP, 5 runs (49 to 69 atoms): 215 to 5,875 s each on 32 vCPUs (AMD EPYC, Intel Xeon).", "PBEsol relaxation of a slab, in VASP, 9 runs (8 to 24 atoms): 111 to 1,452 s each on 16 vCPUs (AMD EPYC, Intel Xeon).", "r²SCAN+rVV10 single point of a slab, in VASP, 13 runs (8 to 24 atoms): 397 to 4,839 s each on 16 vCPUs (AMD EPYC, Intel Xeon).", "PBEsol single point of a slab, in VASP, 6 runs (49 to 69 atoms): 577 to 1,702 s each on 32 vCPUs (AMD EPYC, Intel Xeon).", "PBEsol single point of a slab, in VASP, 9 runs (8 to 24 atoms): 144 to 1,355 s each on 16 vCPUs (AMD EPYC, Intel Xeon).", "RPBE single point of a slab, in VASP, 2 runs (69 atoms): 1,294 to 1,459 s each on 32 vCPUs (AMD EPYC, Intel Xeon).", "RPBE single point of a slab, in VASP, 9 runs (8 to 24 atoms): 93 to 2,835 s each on 16 vCPUs (AMD EPYC, Intel Xeon).", "LDA single point of a slab, in VASP, 2 runs (69 atoms): 1,352 to 1,974 s each on 32 vCPUs (AMD EPYC).", "LDA single point of a slab, in VASP, 9 runs (8 to 24 atoms): 147 to 1,608 s each on 16 vCPUs (AMD EPYC, Intel Xeon)."]}